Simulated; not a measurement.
{"formula": "CaAu3Sn3", "space_group": "P2_1/m", "property": "Mössbauer parameters", "of": {"nucleus": "119Sn"}, "method": {"name": "r²SCAN", "program": "dft", "known_error": "In our tests its isomer shifts missed 27 measured ones by 0.12 mm/s on average, and its splittings were typically a quarter off, and too large for tin(II)."}, "notes": ["The parameters are for atoms at rest. Velocities are for the γ ray of 23.87 keV. The splitting has the sign of eQVzz, for the excited level's tabulated quadrupole moment Q of −132 mb (Stone, IAEA, INDC(NDS)-0833, 2021). A site's number counts its element's sites in the structure's order.", "The isomer shift is against CaSnO₃ or SnO₂, from the density at the nucleus by a straight line that is fitted to the measured shifts of 27 sites. How well it ranks similar crystals hasn't been tested.", "Spin–orbit coupling is left out, which can move the gradients at and beside Au and Sn. In our tests it moved some heavy elements' by next to nothing, and Bi's in Bi₂Se₃ by over half.", "Where the asymmetry is near 1, the signs and Vzz's axis say little."], "values": {"sites": {"Sn1": {"isomer_shift_mm_per_s": 2.66, "quadrupole_splitting_mm_per_s": 0.72, "Vzz_1e21_V_per_m2": -8.04, "asymmetry": 0.68, "Vzz_axis": "at 41° to its shortest bond (to Au)"}, "Sn2": {"isomer_shift_mm_per_s": 2.52, "quadrupole_splitting_mm_per_s": 0.78, "Vzz_1e21_V_per_m2": -8.22, "asymmetry": 0.95, "Vzz_axis": "at 43° to its shortest bond (to Au)"}, "Sn3": {"isomer_shift_mm_per_s": 2.44, "quadrupole_splitting_mm_per_s": -0.83, "Vzz_1e21_V_per_m2": 9.01, "asymmetry": 0.81, "Vzz_axis": "along b"}}, "mean_isomer_shift_mm_per_s": 2.54}, "structure": {"cell": {"a": 8.637, "b": 4.687, "c": 9.241, "beta": 117.31}, "sites": [["Ca", "2e", 0.1692, 0.25, 0.3191], ["Au", "2e", 0.0108, 0.25, 0.6023], ["Au", "2e", 0.5826, 0.25, 0.4736], ["Au", "2e", 0.8903, 0.25, 0.9279], ["Sn", "2e", 0.2272, 0.25, 0.9483], ["Sn", "2e", 0.5291, 0.25, 0.751], ["Sn", "2e", 0.7474, 0.25, 0.2791]], "relaxed_in": "r²SCAN", "starting_structure": "a calculated one from the Alexandria database"}, "ground_state": {"method": "r²SCAN", "program": "dft", "energy_above_hull_meV_per_atom": 75, "magnetic_order": "none"}, "notes_on_the_results": {"notes": ["By Löwdin's projections, Sn1's valence shell holds 1.69 s and 2.59 p electrons, of which the p orbital along the axis of Vzz holds 0.94 electrons, and the two across it 0.83 each on average; Sn2's valence shell holds 1.66 s and 2.65 p electrons, of which the p orbital along the axis of Vzz holds 0.94 electrons, and the two across it 0.85 each on average; Sn3's valence shell holds 1.62 s and 2.67 p electrons, of which the p orbital along the axis of Vzz holds 0.81 electrons, and the two across it 0.93 each on average. These counts move charge from anions to cations, so they compare only between sites with like neighbours, and to about 0.03 electron. In our tests an imbalance of under 0.2 electron followed the gradient poorly. In a few test crystals an s electron was worth about +3.6 mm/s of shift, and a p electron −0.4."]}, "run_times": {"this_property": ["r²SCAN single point with electric field gradients, 2 runs (14 atoms): 43 s (288 k-points) and 47 s (540 k-points) on 16 vCPUs (Intel Xeon).", "r²SCAN single point (14 atoms, 288 k-points): 44 s on 16 vCPUs (Intel Xeon).", "Together these used 36 vCPU-minutes."]}}